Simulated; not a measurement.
{"formula": "MgInAlO4", "space_group": "P4_122", "property": "band gap under pressure", "method": {"name": "r²SCAN, from cells of slightly less and more volume with the shape and atoms relaxed, at 0 K", "program": "dft", "known_error": "In our tests of r²SCAN on nine mostly stiff crystals without moments, the gap's dE/d ln V was on average 1.0 eV from the measured one and its dE/dP 7 meV per GPa, though a soft crystal's error per GPa can be many times that."}, "notes": ["The remaining notes are on the crystal's structure and ground state.", "The gap in r²SCAN is typically 20 to 30% too narrow, by our tests."], "structure": {"cell": {"a": 6.01, "c": 8.382}, "sites": [["Mg", "4a", 0, 0.2541, 0], ["In", "4c", 0.2503, 0.2503, 0.375], ["Al", "4b", 0.5, 0.2535, 0], ["O", "8d", 0.039, 0.2668, 0.7528], ["O", "8d", 0.2671, 0.4764, 0.9782]], "relaxed_in": "r²SCAN", "starting_structure": "a calculated one from the Open Quantum Materials Database"}, "values": {"gap_slope_with_pressure_meV_per_GPa": 32.5, "gap_slope_with_log_volume_eV": -5.92, "least_direct_gap_slope_with_log_volume_eV": -5.72, "hydrostatic_bulk_modulus_GPa": 182}, "ground_state": {"method": "r²SCAN", "program": "dft", "energy_above_hull_meV_per_atom": 26, "band_gap_eV": 3.13, "magnetic_order": "none"}, "notes_on_the_results": {"notes": ["With 2% less and more volume (steps of 0.02 in ln V), and the shape and atoms relaxed, the pressure changes by +3.79 and −3.49 GPa, which is a bulk modulus of 182 GPa. Each 1% of volume changes a by 0.30% and c by 0.40%.", "The r²SCAN gap changes by +119 meV when squeezed and by −118 meV when stretched, so dE/d ln V is −5.92 eV and dE/dP is 32.5 meV per GPa.", "The least direct gap changes by +114 meV when squeezed and by −115 meV when stretched, so its dE/d ln V is −5.72 eV and its dE/dP is 31.4 meV per GPa."]}, "run_times": {"this_property": ["r²SCAN relaxation in a fixed cell, 7 runs (28 atoms, 150 k-points): from 18 s (2 steps) to 35 s (5 steps) on 16 vCPUs (AMD EPYC), summing to 2.8 min.", "r²SCAN single point with band energies, 3 runs (28 atoms, 36 k-points, bands at 17 k-points): 18 to 19 s each on 4 vCPUs (AMD EPYC), summing to 56 s.", "Together these used 48 vCPU-minutes."]}}